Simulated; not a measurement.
{"property": "adsorption energy beyond DFT", "adsorbate": "AlMe3", "adsorbate_name": "trimethylaluminium", "adsorbate_formula": "C3H9Al", "surface": "bare Pd(111)", "series": ["Adsorption of the methylaluminium chlorides on bare Pd(111), changing the number of Cl", "Adsorption of compounds of Al on bare Pd(111), changing the ligands", "Adsorption of the compounds MMe3 on bare Pd(111), changing the central atom M", "Adsorption of AlMe3 on the close-packed faces of bare metals, changing the metal"], "definition": "The energy of the slab with one adsorbate, less those of the relaxed clean slab and the free adsorbate, so that a negative one means binding. It has no zero-point, thermal or spin–orbit term.", "slab": "The slab was cut from the bulk crystal, with 4 atomic layers. The lowest 2 are held at the bulk's places. Its cell has 64 Pd, and one adsorbate on one side, which is 0.95 per nm².", "structures": "A value beyond DFT is from single points on r²SCAN+rVV10's lattice and structures, and not at its own minimum. The structure with the adsorbate is the lowest found in which it stays whole, from poses that learned potentials proposed. Its Al is bonded to 3 Pd of the surface; 2 of its C are each bonded to 1 Pd of the surface.", "methods": {"RPA": "Exact exchange and the RPA's correlation on PBEsol's orbitals, with PAW, cutoffs of 570 eV for the orbitals and 200 eV for the response, and the DFT code's own corrections for that cutoff and for the mesh. It takes the whole slab, without spin, in a cell 24 Å high, with a shifted 2×2 mesh, and the free adsorbate in a box. The slab has Fermi–Dirac smearing of 0.1 eV.", "the functionals": "Plane-wave PAW DFT, with a dipole correction and Gaussian smearing of 0.2 eV, extrapolated to none. r²SCAN+rVV10 relaxed the slabs at a cutoff of 570 eV with a shifted 2×2 mesh, and their energies are single points with a shifted 3×3 mesh. rev-vdW-DF2 and vdW-DF2 each relaxed the lowest structure and its references again, with no search of its own (so a looser form may be lower in it) and with the slab scaled to its own lattice, at 510 eV (570 for vdW-DF2). The free adsorbate is in a box, at Γ with 0.01 eV of smearing, relaxed from a conformer that the learned potential OrbMol chose. The DFT code's cutoffs are the middle of a smooth edge, and its single points have its search for lower electronic states. The slab's runs have no spin, though r²SCAN+rVV10 would lower the clean one's free energy at this smearing by 0.43 eV by making it magnetic, which is probably an artefact."}, "known_errors": {"beyond DFT": "This sort of face and adsorbate is unchecked against measurements. Against 16 measured energies of NH₃ and small organic molecules on Cu, Ag, Au and Pt, RPA erred by 0.12 eV (18%) on average, and missed our marks for changes between like cases; r²SCAN+rVV10 erred by 0.22 eV (31%) in the same cases. In tests of convergence alone, a finer mesh or a higher response cutoff moved the RPA by 0.01 eV (1%) on average.", "the functionals": "Against 16 measured energies of NH₃ and small organic molecules on Cu, Ag, Au and Pt, r²SCAN+rVV10 failed our check. It missed them by 0.22 eV on average (31% of their mean), always binding too strongly, and changes between like cases by 0.22 eV (42%). The other methods' errors in the energies were 11% in rev-vdW-DF2, 34% in vdW-DF2 and 55% in RPBE (4 cases). None of those adsorbates had Al. Against the RPA on its own structures, on Cu, Ru, Mo and TiN, r²SCAN+rVV10 bound molecules more strongly by 0.42 eV on average (44%, in 38 cases), and atoms and radicals by 0.45 eV (12%, in 17). rev-vdW-DF2 did so by 21% and 13%. In 70 random cases, two searches that were at least as thorough as this one differed by over 0.05 eV in five (by up to 1.2 eV, or about 50%), and in a sixth only one of them found a minimum with the molecule whole. So a lower structure is missed in a few per cent or more. In 25 cases, 1.3 to 2 times the area moved the energy by 0.02 eV on average (1%), and 0.19 at most. On ten metallic faces two more held layers moved CO's and O's energies by 0.06 eV on average (2%), and by 0.13 at most."}, "notes": ["The energies count from a single molecule, but its vapour can be largely dimers or larger clusters, from which it would bind less strongly."], "doubts": ["Some of these results are doubtful; see the notes after them."], "adsorption_energy_eV": {"RPA": -1.78, "r²SCAN+rVV10": -2.38, "rev-vdW-DF2": -2.02}, "agreement": "All the methods agree on the sign.", "structure": {"about": "In Å, from the slab's nearest atom, with z along the outward normal.", "cell_ang": [[11.004, 0.0, 0.0], [-5.502, 9.529, 0.0], [0.0, 0.0, 28.0]], "adsorbate": ["Al 0.19 -1.75 1.71", "C 1.05 -2.24 3.40", "H 0.50 -1.90 4.28", "H 2.05 -1.80 3.44", "H 1.16 -3.32 3.46", "C -1.90 -2.67 2.06", "H -1.77 -1.85 2.78", "H -1.52 -3.60 2.50", "H -2.99 -2.75 1.97", "C -0.07 0.53 2.06", "H -0.72 0.00 2.77", "H 0.92 0.66 2.50", "H -0.54 1.51 1.96"], "nearest_atoms_of_the_slab": ["Pd 0.00 0.00 0.00", "Pd -1.42 -2.46 0.00", "Pd 1.43 -2.47 -0.21", "Pd -1.39 2.35 -0.20", "Pd -4.15 -2.43 -0.20", "Pd 1.40 2.34 -0.20", "Pd -2.75 -4.85 -0.20", "Pd 0.01 -4.83 -0.17", "Pd 2.77 -0.06 -0.17", "Pd -2.78 -0.04 -0.18", "Pd 0.00 4.71 -0.19"]}, "notes_on_the_results": {"doubts": ["It counts as whole, but has 2 Al–C bonds stretched by over 18%, and so has gone part of the way to a reaction."]}, "run_times": ["the RPA on PBEsol's orbitals, in the DFT code (77 atoms): 240 s on one H100.", "the RPA on PBEsol's orbitals, in the DFT code (64 atoms): 200 s on one H200.", "the RPA on PBEsol's orbitals, for the free adsorbate, in the DFT code (13 atoms): 27 s on one H100."]}